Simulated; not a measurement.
{"series": "Ions by the loss of Br from MO2Br, in the gas", "what_changes": "the central atom, M", "about": "These values are gathered from the members' own records, and the series may have further members that aren't given here. A pair of members is compared in the methods that have both. The methods disagree on it if two put it in opposite orders, each by more than any stated margin, and it's otherwise too close to tell if one is within that margin. Signs are counted likewise. A percentage is null where the mean size is within the margin. Agreement between methods doesn't show that they're right.", "quantities": [{"quantity": "the threshold at 0 K of dissociative attachment, with the electron on what is lost, in eV", "methods_and_checks": ["A threshold is the least energy that an electron has to bring for the parts at rest, with no barrier or resonance calculated, and a negative one means that the step gives out energy. Single points in PySCF, in a triple-zeta basis with diffuse functions (quadruple zeta for CCSD(T)), on ωB97X-D3(BJ) structures, with a shared spin–orbit shift and, unless the value is vertical, zero-point energy. A member may never have been made. Each ion has the lowest form that any start reached. Other isomers weren't searched for, and may lie lower. Thresholds of attachment aren't checked against measurements."], "members": [{"member": "e⁻ + VO2Br → VO2 + Br⁻", "note": "ωB97M-V is 0.48 eV from CCSD(T) for this value, so the main value is unsure.", "ωB97M-V": 0.16, "PBE0-D3(BJ)": 0.29, "r²SCAN-D4": 0.54, "B2GP-PLYP-D3(BJ)": 1.01, "CCSD(T)": 0.63}, {"member": "e⁻ + NbO2Br → NbO2 + Br⁻", "ωB97M-V": 0.85, "PBE0-D3(BJ)": 0.79, "r²SCAN-D4": 0.79, "B2GP-PLYP-D3(BJ)": 0.87, "CCSD(T)": 0.78}, {"member": "e⁻ + TaO2Br → TaO2 + Br⁻", "ωB97M-V": 0.7, "PBE0-D3(BJ)": 0.63, "r²SCAN-D4": 0.64, "B2GP-PLYP-D3(BJ)": 0.74, "CCSD(T)": 0.65}, {"member": "e⁻ + CrO2Br → CrO2 + Br⁻", "note": "In the reference determinant of CCSD(T), CrO2Br is a mixture of spins (⟨S²⟩ is 1.23, against 0.75 for a pure doublet), which makes CCSD(T) and B2GP-PLYP-D3(BJ) less sure. In the reference determinant of B2GP-PLYP-D3(BJ), CrO2 is a mixture of spins (⟨S²⟩ is 2.19, against 2.00 for a pure triplet), which makes B2GP-PLYP-D3(BJ) less sure.", "ωB97M-V": -0.47, "PBE0-D3(BJ)": -0.33, "r²SCAN-D4": 0.17, "B2GP-PLYP-D3(BJ)": 0.28, "CCSD(T)": -0.19}, {"member": "e⁻ + MoO2Br → MoO2 + Br⁻", "ωB97M-V": 0.59, "PBE0-D3(BJ)": 0.66, "r²SCAN-D4": 0.71, "B2GP-PLYP-D3(BJ)": 0.83, "CCSD(T)": 0.72}, {"member": "e⁻ + WO2Br → WO2 + Br⁻", "note": "In ωB97M-V, WO2 is a mixture of spins (⟨S²⟩ is 0.44, against 0.00 for a pure singlet), and no energy is corrected for that.", "ωB97M-V": 0.89, "PBE0-D3(BJ)": 1.0, "r²SCAN-D4": 1.03, "B2GP-PLYP-D3(BJ)": 1.07, "CCSD(T)": 0.86}, {"member": "e⁻ + ReO2Br → ReO2 + Br⁻", "ωB97M-V": 0.84, "PBE0-D3(BJ)": 0.81, "r²SCAN-D4": 0.88, "B2GP-PLYP-D3(BJ)": 1.15, "CCSD(T)": 0.89}, {"member": "e⁻ + RuO2Br → RuO2 + Br⁻", "ωB97M-V": -0.78, "PBE0-D3(BJ)": -0.39, "r²SCAN-D4": 0.08, "B2GP-PLYP-D3(BJ)": -0.25, "CCSD(T)": -0.45}, {"member": "e⁻ + IrO2Br → IrO2 + Br⁻", "ωB97M-V": -0.44, "PBE0-D3(BJ)": -0.21, "r²SCAN-D4": 0.01, "B2GP-PLYP-D3(BJ)": -0.09, "CCSD(T)": -0.27}, {"member": "e⁻ + PO2Br → PO2 + Br⁻", "ωB97M-V": -0.47, "PBE0-D3(BJ)": -0.4, "r²SCAN-D4": -0.49, "B2GP-PLYP-D3(BJ)": -0.49, "CCSD(T)": -0.48}, {"member": "e⁻ + AsO2Br → AsO2 + Br⁻", "ωB97M-V": -1.25, "PBE0-D3(BJ)": -1.14, "r²SCAN-D4": -1.22, "B2GP-PLYP-D3(BJ)": -1.16, "CCSD(T)": -1.15}, {"member": "e⁻ + SbO2Br → SbO2 + Br⁻", "ωB97M-V": -1.4, "PBE0-D3(BJ)": -1.24, "r²SCAN-D4": -1.23, "B2GP-PLYP-D3(BJ)": -1.09, "CCSD(T)": -1.1}, {"member": "e⁻ + SO2Br → SO2 + Br⁻", "ωB97M-V": -3.33, "PBE0-D3(BJ)": -2.94, "r²SCAN-D4": -2.86, "B2GP-PLYP-D3(BJ)": -3.26, "CCSD(T)": -3.36}, {"member": "e⁻ + SeO2Br → SeO2 + Br⁻", "ωB97M-V": -3.15, "PBE0-D3(BJ)": -2.81, "r²SCAN-D4": -2.78, "B2GP-PLYP-D3(BJ)": -3.19, "CCSD(T)": -3.24}, {"member": "e⁻ + TeO2Br → TeO2 + Br⁻", "ωB97M-V": -2.55, "PBE0-D3(BJ)": -2.27, "r²SCAN-D4": -2.26, "B2GP-PLYP-D3(BJ)": -2.72, "CCSD(T)": -2.69}], "agreement": {"margin": 0.05, "all methods": {"on_each_member's_sign": {"agree": 12, "disagree": 2, "too_close_to_tell": 1}, "on_each_pair's_order": {"agree": 91, "disagree": 9, "too_close_to_tell": 5}}, "PBE0-D3(BJ) against ωB97M-V": {"on_each_member's_sign": {"agree": 15, "disagree": 0}, "on_each_pair's_order": {"agree": 97, "disagree": 0, "too_close_to_tell": 8}, "mean_difference": 0.151, "mean_absolute_difference_as_percent_of_the_mean_size": 14.4, "mean_absolute_difference_in_changes_between_members_as_percent_of_their_mean_size": 10.7}, "r²SCAN-D4 against ωB97M-V": {"on_each_member's_sign": {"agree": 12, "disagree": 2, "too_close_to_tell": 1}, "on_each_pair's_order": {"agree": 95, "disagree": 3, "too_close_to_tell": 7}, "mean_difference": 0.255, "mean_absolute_difference_as_percent_of_the_mean_size": 22.9, "mean_absolute_difference_in_changes_between_members_as_percent_of_their_mean_size": 19.0}, "B2GP-PLYP-D3(BJ) against ωB97M-V": {"on_each_member's_sign": {"agree": 14, "disagree": 1}, "on_each_pair's_order": {"agree": 92, "disagree": 6, "too_close_to_tell": 7}, "mean_difference": 0.234, "mean_absolute_difference_as_percent_of_the_mean_size": 22.2, "mean_absolute_difference_in_changes_between_members_as_percent_of_their_mean_size": 20.1}, "CCSD(T) against ωB97M-V": {"on_each_member's_sign": {"agree": 15, "disagree": 0}, "on_each_pair's_order": {"agree": 95, "disagree": 1, "too_close_to_tell": 9}, "mean_difference": 0.094, "mean_absolute_difference_as_percent_of_the_mean_size": 12.6, "mean_absolute_difference_in_changes_between_members_as_percent_of_their_mean_size": 12.7}}}, {"quantity": "the threshold at 0 K of dissociative ionisation, in eV", "methods_and_checks": ["A threshold is the least energy that an electron has to bring for the parts at rest, with no barrier or resonance calculated, and a negative one means that the step gives out energy. Single points in PySCF, in a triple-zeta basis with diffuse functions (quadruple zeta for CCSD(T)), on ωB97X-D3(BJ) structures, with a shared spin–orbit shift and, unless the value is vertical, zero-point energy. A member may never have been made. Each ion has the lowest form that any start reached. Other isomers weren't searched for, and may lie lower. The check that follows covers only the members that are marked as within it. On 16 measured thresholds of dissociative ionisation (of halomethanes, three hydrides and three carbonyls), ωB97M-V is off by a mean of 0.25 eV (2.1%), which passes the limit of 3% that was set beforehand, as do its trends."], "members": [{"member": "e⁻ + VO2Br → VO2⁺ + Br + 2 e⁻", "ωB97M-V": 12.15, "PBE0-D3(BJ)": 12.32, "r²SCAN-D4": 12.42, "B2GP-PLYP-D3(BJ)": 12.03, "CCSD(T)": 12.18}, {"member": "e⁻ + NbO2Br → NbO2⁺ + Br + 2 e⁻", "ωB97M-V": 11.82, "PBE0-D3(BJ)": 11.94, "r²SCAN-D4": 12.01, "B2GP-PLYP-D3(BJ)": 11.84, "CCSD(T)": 11.83}, {"member": "e⁻ + TaO2Br → TaO2⁺ + Br + 2 e⁻", "ωB97M-V": 12.53, "PBE0-D3(BJ)": 12.61, "r²SCAN-D4": 12.7, "B2GP-PLYP-D3(BJ)": 12.53, "CCSD(T)": 12.46}, {"member": "e⁻ + CrO2Br → CrO2⁺ + Br + 2 e⁻", "note": "In the reference determinant of CCSD(T), CrO2Br is a mixture of spins (⟨S²⟩ is 1.23, against 0.75 for a pure doublet), which makes CCSD(T) and B2GP-PLYP-D3(BJ) less sure.", "ωB97M-V": 12.63, "PBE0-D3(BJ)": 12.83, "r²SCAN-D4": 13.0, "B2GP-PLYP-D3(BJ)": 12.19, "CCSD(T)": 12.45}, {"member": "e⁻ + MoO2Br → MoO2⁺ + Br + 2 e⁻", "note": "In the reference determinant of B2GP-PLYP-D3(BJ), MoO2⁺ is a mixture of spins (⟨S²⟩ is 0.91, against 0.75 for a pure doublet), which makes B2GP-PLYP-D3(BJ) less sure.", "ωB97M-V": 12.46, "PBE0-D3(BJ)": 12.6, "r²SCAN-D4": 12.68, "B2GP-PLYP-D3(BJ)": 12.66, "CCSD(T)": 12.44}, {"member": "e⁻ + WO2Br → WO2⁺ + Br + 2 e⁻", "ωB97M-V": 12.95, "PBE0-D3(BJ)": 12.98, "r²SCAN-D4": 13.05, "B2GP-PLYP-D3(BJ)": 12.89, "CCSD(T)": 12.8}, {"member": "e⁻ + ReO2Br → ReO2⁺ + Br + 2 e⁻", "note": "The singlet of ReO2⁺ lies too close to its triplet to be sure of its spin.", "ωB97M-V": 13.41, "PBE0-D3(BJ)": 13.37, "r²SCAN-D4": 13.39, "B2GP-PLYP-D3(BJ)": 13.34, "CCSD(T)": 13.33}, {"member": "e⁻ + RuO2Br → RuO2⁺ + Br + 2 e⁻", "ωB97M-V": 12.52, "PBE0-D3(BJ)": 12.77, "r²SCAN-D4": 12.96, "B2GP-PLYP-D3(BJ)": 13.07, "CCSD(T)": 12.65}, {"member": "e⁻ + IrO2Br → IrO2⁺ + Br + 2 e⁻", "ωB97M-V": 13.43, "PBE0-D3(BJ)": 13.62, "r²SCAN-D4": 13.73, "B2GP-PLYP-D3(BJ)": 13.35, "CCSD(T)": 13.33}, {"member": "e⁻ + PO2Br → PO2⁺ + Br + 2 e⁻", "ωB97M-V": 13.57, "PBE0-D3(BJ)": 13.78, "r²SCAN-D4": 13.71, "B2GP-PLYP-D3(BJ)": 13.48, "CCSD(T)": 13.47}, {"member": "e⁻ + AsO2Br → AsO2⁺ + Br + 2 e⁻", "ωB97M-V": 12.46, "PBE0-D3(BJ)": 12.83, "r²SCAN-D4": 12.96, "B2GP-PLYP-D3(BJ)": 12.81, "CCSD(T)": 12.78}, {"member": "e⁻ + SbO2Br → SbO2⁺ + Br + 2 e⁻", "note": "ωB97M-V is 0.51 eV from CCSD(T) for this value, so the main value is unsure. The singlet of SbO2⁺ lies too close to its triplet to be sure of its spin.", "ωB97M-V": 11.87, "PBE0-D3(BJ)": 12.0, "r²SCAN-D4": 12.13, "B2GP-PLYP-D3(BJ)": 12.39, "CCSD(T)": 12.39}, {"member": "e⁻ + SO2Br → SO2⁺ + Br + 2 e⁻", "ωB97M-V": 12.27, "PBE0-D3(BJ)": 12.53, "r²SCAN-D4": 12.48, "B2GP-PLYP-D3(BJ)": 12.21, "CCSD(T)": 12.2}, {"member": "e⁻ + SeO2Br → SeO2⁺ + Br + 2 e⁻", "ωB97M-V": 11.65, "PBE0-D3(BJ)": 11.96, "r²SCAN-D4": 12.03, "B2GP-PLYP-D3(BJ)": 11.87, "CCSD(T)": 11.75}, {"member": "e⁻ + TeO2Br → TeO2⁺ + Br + 2 e⁻", "note": "In the reference determinant of CCSD(T), TeO2⁺ is a mixture of spins (⟨S²⟩ is 0.92, against 0.75 for a pure doublet), which makes CCSD(T) less sure.", "ωB97M-V": 11.38, "PBE0-D3(BJ)": 11.65, "r²SCAN-D4": 11.72, "B2GP-PLYP-D3(BJ)": 11.4, "CCSD(T)": 11.48}], "agreement": {"margin": 0.05, "all methods": {"on_each_member's_sign": {"agree": 15, "disagree": 0}, "on_each_pair's_order": {"agree": 82, "disagree": 11, "too_close_to_tell": 12}}, "PBE0-D3(BJ) against ωB97M-V": {"on_each_member's_sign": {"agree": 15, "disagree": 0}, "on_each_pair's_order": {"agree": 95, "disagree": 2, "too_close_to_tell": 8}, "mean_difference": 0.179, "mean_absolute_difference_as_percent_of_the_mean_size": 1.5, "mean_absolute_difference_in_changes_between_members_as_percent_of_their_mean_size": 16.4}, "r²SCAN-D4 against ωB97M-V": {"on_each_member's_sign": {"agree": 15, "disagree": 0}, "on_each_pair's_order": {"agree": 93, "disagree": 1, "too_close_to_tell": 11}, "mean_difference": 0.258, "mean_absolute_difference_as_percent_of_the_mean_size": 2.1, "mean_absolute_difference_in_changes_between_members_as_percent_of_their_mean_size": 20.7}, "B2GP-PLYP-D3(BJ) against ωB97M-V": {"on_each_member's_sign": {"agree": 15, "disagree": 0}, "on_each_pair's_order": {"agree": 89, "disagree": 10, "too_close_to_tell": 6}, "mean_difference": 0.064, "mean_absolute_difference_as_percent_of_the_mean_size": 1.5, "mean_absolute_difference_in_changes_between_members_as_percent_of_their_mean_size": 37.8}, "CCSD(T) against ωB97M-V": {"on_each_member's_sign": {"agree": 15, "disagree": 0}, "on_each_pair's_order": {"agree": 89, "disagree": 6, "too_close_to_tell": 10}, "mean_difference": 0.0293, "mean_absolute_difference_as_percent_of_the_mean_size": 1.1, "mean_absolute_difference_in_changes_between_members_as_percent_of_their_mean_size": 26.0}}}, {"quantity": "the threshold at 0 K of dissociative attachment, with the electron on what remains, in eV", "methods_and_checks": ["A threshold is the least energy that an electron has to bring for the parts at rest, with no barrier or resonance calculated, and a negative one means that the step gives out energy. Single points in PySCF, in a triple-zeta basis with diffuse functions (quadruple zeta for CCSD(T)), on ωB97X-D3(BJ) structures, with a shared spin–orbit shift and, unless the value is vertical, zero-point energy. A member may never have been made. Each ion has the lowest form that any start reached. Other isomers weren't searched for, and may lie lower. Thresholds of attachment aren't checked against measurements."], "members": [{"member": "e⁻ + VO2Br → VO2⁻ + Br", "note": "ωB97M-V is 0.52 eV from CCSD(T) for this value, so the main value is unsure. CCSD(T) is unsure, since its triples move it by 0.83 eV for this value. Its own record has more doubts.", "ωB97M-V": 1.45, "PBE0-D3(BJ)": 1.56, "r²SCAN-D4": 1.88, "B2GP-PLYP-D3(BJ)": 2.48, "CCSD(T)": 1.97}, {"member": "e⁻ + NbO2Br → NbO2⁻ + Br", "note": "In ωB97M-V, NbO2⁻ is a mixture of spins (⟨S²⟩ is 0.41, against 0.00 for a pure singlet), and no energy is corrected for that.", "ωB97M-V": 2.31, "PBE0-D3(BJ)": 2.39, "r²SCAN-D4": 2.45, "B2GP-PLYP-D3(BJ)": 2.53, "CCSD(T)": 2.21}, {"member": "e⁻ + TaO2Br → TaO2⁻ + Br", "ωB97M-V": 1.63, "PBE0-D3(BJ)": 1.83, "r²SCAN-D4": 2.05, "B2GP-PLYP-D3(BJ)": 1.82, "CCSD(T)": 1.49}, {"member": "e⁻ + CrO2Br → CrO2⁻ + Br", "note": "ωB97M-V is 0.36 eV from CCSD(T) for this value, so the main value is unsure. CCSD(T) is unsure, since its triples move it by 0.72 eV for this value. Its own record has more doubts.", "ωB97M-V": 0.27, "PBE0-D3(BJ)": 0.42, "r²SCAN-D4": 0.98, "B2GP-PLYP-D3(BJ)": 1.32, "CCSD(T)": 0.63}, {"member": "e⁻ + MoO2Br → MoO2⁻ + Br", "ωB97M-V": 1.74, "PBE0-D3(BJ)": 1.86, "r²SCAN-D4": 2.07, "B2GP-PLYP-D3(BJ)": 2.19, "CCSD(T)": 1.91}, {"member": "e⁻ + WO2Br → WO2⁻ + Br", "note": "The spin–orbit shift, which is only rough for a transition metal's ions, is 0.36 eV for this value. In the reference determinant of CCSD(T), WO2⁻ is a mixture of spins (⟨S²⟩ is 1.09, against 0.75 for a pure doublet), which makes CCSD(T) and B2GP-PLYP-D3(BJ) less sure.", "ωB97M-V": 1.94, "PBE0-D3(BJ)": 2.17, "r²SCAN-D4": 2.26, "B2GP-PLYP-D3(BJ)": 2.34, "CCSD(T)": 2.05}, {"member": "e⁻ + ReO2Br → ReO2⁻ + Br", "ωB97M-V": 1.47, "PBE0-D3(BJ)": 1.71, "r²SCAN-D4": 1.93, "B2GP-PLYP-D3(BJ)": 1.94, "CCSD(T)": 1.68}, {"member": "e⁻ + RuO2Br → RuO2⁻ + Br", "note": "ωB97M-V is 0.36 eV from CCSD(T) for this value, so the main value is unsure.", "ωB97M-V": 0.19, "PBE0-D3(BJ)": 0.59, "r²SCAN-D4": 1.03, "B2GP-PLYP-D3(BJ)": 0.86, "CCSD(T)": 0.54}, {"member": "e⁻ + IrO2Br → IrO2⁻ + Br", "ωB97M-V": -0.71, "PBE0-D3(BJ)": -0.4, "r²SCAN-D4": -0.17, "B2GP-PLYP-D3(BJ)": -0.29, "CCSD(T)": -0.61}, {"member": "e⁻ + PO2Br → PO2⁻ + Br", "ωB97M-V": -0.66, "PBE0-D3(BJ)": -0.37, "r²SCAN-D4": -0.27, "B2GP-PLYP-D3(BJ)": -0.56, "CCSD(T)": -0.62}, {"member": "e⁻ + AsO2Br → AsO2⁻ + Br", "ωB97M-V": -1.58, "PBE0-D3(BJ)": -1.26, "r²SCAN-D4": -1.18, "B2GP-PLYP-D3(BJ)": -1.44, "CCSD(T)": -1.44}, {"member": "e⁻ + SbO2Br → SbO2⁻ + Br", "ωB97M-V": -1.63, "PBE0-D3(BJ)": -1.34, "r²SCAN-D4": -1.28, "B2GP-PLYP-D3(BJ)": -1.49, "CCSD(T)": -1.48}, {"member": "e⁻ + SO2Br → SO2⁻ + Br", "ωB97M-V": -1.26, "PBE0-D3(BJ)": -0.99, "r²SCAN-D4": -0.82, "B2GP-PLYP-D3(BJ)": -1.19, "CCSD(T)": -1.21}, {"member": "e⁻ + SeO2Br → SeO2⁻ + Br", "ωB97M-V": -1.87, "PBE0-D3(BJ)": -1.55, "r²SCAN-D4": -1.38, "B2GP-PLYP-D3(BJ)": -1.77, "CCSD(T)": -1.77}, {"member": "e⁻ + TeO2Br → TeO2⁻ + Br", "ωB97M-V": -1.64, "PBE0-D3(BJ)": -1.32, "r²SCAN-D4": -1.19, "B2GP-PLYP-D3(BJ)": -1.6, "CCSD(T)": -1.56}], "agreement": {"margin": 0.05, "all methods": {"on_each_member's_sign": {"agree": 15, "disagree": 0}, "on_each_pair's_order": {"agree": 93, "disagree": 7, "too_close_to_tell": 5}}, "PBE0-D3(BJ) against ωB97M-V": {"on_each_member's_sign": {"agree": 15, "disagree": 0}, "on_each_pair's_order": {"agree": 99, "disagree": 1, "too_close_to_tell": 5}, "mean_difference": 0.243, "mean_absolute_difference_as_percent_of_the_mean_size": 17.9, "mean_absolute_difference_in_changes_between_members_as_percent_of_their_mean_size": 6.1}, "r²SCAN-D4 against ωB97M-V": {"on_each_member's_sign": {"agree": 15, "disagree": 0}, "on_each_pair's_order": {"agree": 98, "disagree": 0, "too_close_to_tell": 7}, "mean_difference": 0.447, "mean_absolute_difference_as_percent_of_the_mean_size": 33.0, "mean_absolute_difference_in_changes_between_members_as_percent_of_their_mean_size": 9.8}, "B2GP-PLYP-D3(BJ) against ωB97M-V": {"on_each_member's_sign": {"agree": 15, "disagree": 0}, "on_each_pair's_order": {"agree": 96, "disagree": 4, "too_close_to_tell": 5}, "mean_difference": 0.366, "mean_absolute_difference_as_percent_of_the_mean_size": 27.0, "mean_absolute_difference_in_changes_between_members_as_percent_of_their_mean_size": 20.1}, "CCSD(T) against ωB97M-V": {"on_each_member's_sign": {"agree": 15, "disagree": 0}, "on_each_pair's_order": {"agree": 98, "disagree": 3, "too_close_to_tell": 4}, "mean_difference": 0.143, "mean_absolute_difference_as_percent_of_the_mean_size": 12.9, "mean_absolute_difference_in_changes_between_members_as_percent_of_their_mean_size": 10.6}}}]}